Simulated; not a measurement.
{"property": "capture of carriers at a defect's level", "host": "4H-SiC", "formula": "SiC", "space_group": "P6_3mc", "defect": "Ga on a site of Si next to vanadium (V, which isn't a vacancy) on a site of Si", "symbol": "Ga_Si–V_Si", "level": "(-1/-2)", "lies_on": "the hexagonal site of Si and the quasi-cubic site of Si", "series": ["Capture at the levels of Ga_Si–V_Si in 4H-SiC", "Capture at the (-1/-2) level of Ga_Si in 4H-SiC, alone and with a neighbouring defect", "Capture at the (-1/-2) level of V_Si in 4H-SiC, alone and with a neighbouring defect"], "method": "Every value is calculated by DFT, and not measured, in our plane-wave PAW DFT code. Each is under its method's name: the screened hybrid HSE06; DD-r²SCAN, which is r²SCAN with a share of 1/ε∞ = 0.151 of unscreened exact exchange; the middle-range hybrid HISS; or plain r²SCAN, whose gap is too narrow. The cell has 160 sites, on r²SCAN's lattice, with a shifted 2×2×2 k-mesh and smooth cutoffs centred on 390 eV (HSE06, DD-r²SCAN, HISS and r²SCAN). Each charge's start came from a search of many sites, shapes and spins in r²SCAN and HSE06, on an earlier build. HSE06 relaxed those starts. To find two states that a downhill path joins, one charge's structure is then given the other charge and relaxed. Each method relaxed both states at those spins, and followed each along the line through the minima, with closed shells kept unpolarised. Lower electronic states were searched for at both minima's structures, and not at the other points. The points take a looser SCF tolerance than the default, which moved a test's energy by under 0.2 meV. Where the carrier leaves its orbital on the defect, the difference of the two curves is extended as a straight line. Levels have Kumagai and Oba's correction (Phys. Rev. B 89, 195205), and count from that method's own band edges. The ions beyond the cell are added, as a second vibration that a point charge displaces, to the relaxation energies, Huang–Rhys factors, light, barriers and cross-sections. Cross-sections follow Alkauskas, Yan and Van de Walle (Phys. Rev. B 90, 075202), on each method's anharmonic curves. All take HSE06's electron–phonon coupling with the bands within 26 meV of the edge, uncorrected for the cell's charge, and a point charge's Sommerfeld factor at HSE06's harmonic mean mass. That analysis is by our own code. There is no spin–orbit coupling, dispersion term, vibrational entropy or narrowing of the gap by vibrations.", "lab_check": {"result": "This kind missed most of the marks that were set before it was compared with measurements. Only its levels passed. The figures are HSE06's, mostly for Si, Ge and GaN, and no gate oxide or silicon nitride was checked.", "levels": "Passed in HSE06 and DD-r²SCAN, and missed in the other two. 55 of 57 were found, and missed by 0.13 eV on average (10% of the gap), and by up to 0.67. DD-r²SCAN's missed by 0.13, HISS's by 0.18 and r²SCAN's by 0.28. Differences within a host missed by 0.14 eV, which is 90% of their mean size, though those over 0.2 eV had the right sign in 93% of pairs. The only three in oxides (Ga₂O₃ and ZnO) were all about 0.4 eV too shallow (34 to 71% of their depth). HSE06's gaps of GaN and AlN are 8% too narrow, and the other hybrids' 5 to 16% too wide. Oxides' gaps may be further off.", "relaxation_energies": "Missed. 20 were too large by 0.17 eV on average (53% of the measured mean), as an offset and not a factor, and the other hybrids' were larger still. In GaN about 0.07 eV of that comes from how the measured ones are defined. Changes within a host were good to 28%, and those over 0.1 eV had the right sign in 96% of pairs. Ten phonon energies were 37% too low, largely as they leave out the ions beyond the cell.", "light": "Missed. All 16 energies were too low, by 0.45 eV on average (17%; DD-r²SCAN's missed by 12% and HISS's by 11%) and by up to 1.3 in ZnO, though changes over 0.2 eV within a host all had the right sign. Ten widths in GaN were within 11% on average, but their order was unreliable.", "cross_sections": "Missed badly. 30 of 44 got a value. The 16 that release under three times their relaxation energy were off by a median factor of 10, and by up to 10⁵. The other 14 were off by a median factor of about 6,000, and by up to 10¹⁰ or more, nearly all too low, as were all 7 at attractive centres.", "barriers": "Missed. The cross-sections' own had a value for only 11, which missed by 0.02 eV on average, or as much as their size. Of the 16 classical barriers on the curves, 8 were under 0.1 eV, and the rest were 0.12 to 2.3 eV. So a high barrier or a small cross-section here doesn't show that the real capture is slow."}, "known_error": "A random sample, of 69 levels of 25 defects, was repeated in HSE06 in a cell about twice as large, at one k-point. In gaps over 2 eV the levels moved by 0.3% of the gap on average, the relaxation energies by 1.5% of their mean and the barriers by 5% of theirs. In narrower gaps those were 1.3%, 7% and 27%, the last mostly in a few cases. Cross-sections typically moved under twofold, but at worst by over 10⁵ (in Ge). By the later, fuller set of those repeats, about one in nine distances between the minima, and one in seven Huang–Rhys factors, moved by 10% or more. Searching 26 crossings in all coordinates changed their barriers by about 20% of their mean, and lowered 5 by over 0.1 eV. In a small cell, VASP's HSE06 repeated 172 sums of the two relaxation energies to 0.3% of their mean in the wider gaps, and to 0.5% in the narrower. In one more it ended in another electronic state, and was 55% higher. A barrier that rests on an extended curve is rough. Searching 61 defects again, with three times the random moves, found a lower state at 7 of their 183 stable charges (4%).", "definitions": "Q is the mass-weighted distance along the straight line from the higher charge's minimum (x = 0) to the lower's (x = 1). A charge's relaxation energy is its energy at the other's structure above its own minimum. Its phonon energy is from the cell's curvature along Q about that minimum, and its Huang–Rhys factor counts the phonons in its relaxation. A barrier on the curves is the least classical energy at which the two states meet, with the carrier at its band's edge. Tunnelling or a crossing off the line can make a real activation energy far lower, and a repulsive centre's field adds to it. Marcus's is (released − λ)²/4λ, for the mean relaxation energy λ, where the two are within twofold. A capture is inverted if it releases more than the final charge's relaxation energy. Light's energies are vertical ones, between the level and that band's edge. They're given where they lie in the gap and both charges keep the carrier on the defect, and don't show that it glows. A width is at half height, for a Gaussian. It takes one vibration along the line for all those in the cell, and so is narrower than they would give wherever soft and stiff ones both take part. A cross-section is for direct capture by many phonons alone, into one final structure, and is the coefficient over √(3kT/m), with the density-of-states mass. It leaves out capture through excited or hydrogen-like states, other vibrations, Auger capture and light, so a real one can be far larger. The carrier is taken to be in its band, though many oxides trap holes by themselves. A host's atom between the sites, with an empty site beside it, has sometimes just swung aside by about 1 Å, with its bonds whole. A small v is a vacancy.", "notes_with_values_in_HSE06_unless_they_name_another_method": ["Some of these results are doubtful; see the notes after them."], "band_gap_eV": {"HSE06": 3.14, "DD-r²SCAN": 3.5, "HISS": 3.68, "r²SCAN": 2.61}, "level_above_valence_band_eV": {"HSE06": 2.57, "DD-r²SCAN": 2.65, "HISS": 2.61, "r²SCAN": 2.36}, "distance_between_the_minima_u½Å": {"HSE06": 0.66, "DD-r²SCAN": 0.66, "HISS": 0.69, "r²SCAN": 0.63}, "longest_move_of_an_atom_Å": {"HSE06": 0.07, "DD-r²SCAN": 0.07, "HISS": 0.08, "r²SCAN": 0.07}, "part_of_each_relaxation_energy_from_ions_beyond_the_cell_eV": 0.09, "states": [{"charge": -1, "net_spin_μB": 1, "structure_in_HSE06": "One Ga lies on a 4-fold site of Si, with 4 C at 1.99 to 2.02 Å. One V lies on a 4-fold site of Si, with 4 C at 1.92 to 1.98 Å. Those two atoms are 3.08 Å apart.", "relaxation_energy_eV": {"HSE06": 0.39, "DD-r²SCAN": 0.39, "HISS": 0.44, "r²SCAN": 0.34}, "phonon_energy_meV": {"HSE06": 77, "DD-r²SCAN": 77, "HISS": 80, "r²SCAN": 74}, "Huang_Rhys_factor": {"HSE06": 4.7, "DD-r²SCAN": 4.7, "HISS": 5.2, "r²SCAN": 4.1}}, {"charge": -2, "net_spin_μB": 2, "structure_in_HSE06": "One Ga lies on a 4-fold site of Si, with 4 C at 1.98 to 2.02 Å. One V lies on a 4-fold site of Si, with 4 C at 1.99 to 2.04 Å. Those two atoms are 3.12 Å apart.", "relaxation_energy_eV": {"HSE06": 0.39, "DD-r²SCAN": 0.39, "HISS": 0.45, "r²SCAN": 0.33}, "phonon_energy_meV": {"HSE06": 75, "DD-r²SCAN": 75, "HISS": 78, "r²SCAN": 71}, "Huang_Rhys_factor": {"HSE06": 4.7, "DD-r²SCAN": 4.7, "HISS": 5.3, "r²SCAN": 4.1}}], "electron_capture": {"reaction": "Ga_Si–V_Si(-1) + e⁻ → Ga_Si–V_Si(-2)", "centre": "repulsive", "energy_released_eV": {"HSE06": 0.57, "DD-r²SCAN": 0.85, "HISS": 1.07, "r²SCAN": 0.25}, "barrier_on_the_curves_eV": {"HSE06": 0.02, "r²SCAN": 0.01}, "Marcus's_barrier_eV": {"HSE06": 0.02, "DD-r²SCAN": 0.14, "HISS": 0.22, "r²SCAN": 0.01}, "emitted_light_eV": {"HSE06": 0.18, "DD-r²SCAN": 0.46, "HISS": 0.63}, "its_width_at_0_K_eV": {"HISS": 0.46}, "absorbed_light_that_frees_the_carrier_eV": {"HSE06": 0.96, "DD-r²SCAN": 1.24, "HISS": 1.52, "r²SCAN": 0.58}, "direct_multiphonon_cross_section_at_300_K_cm²": {"HSE06": 3.1e-18, "DD-r²SCAN": 6.5e-19, "HISS": 2.2e-19, "r²SCAN": 3.1e-18}, "its_range_among_the_hybrids_in_decades": 1.1, "in_HSE06": {"coupling_eV_per_u½Å": 0.019, "coupling_taken_at": "Ga_Si–V_Si(-2)", "Sommerfeld_factor_at_300_K": 0.014, "coefficient_at_300_K_cm³_per_s": 6.1e-11, "cross_section_cm²": {"150 K": 8.9e-19, "450 K": 5.4e-18}, "its_activation_energy_near_300_K_eV": 0.04}}, "hole_capture": {"reaction": "Ga_Si–V_Si(-2) + h⁺ → Ga_Si–V_Si(-1)", "centre": "attractive", "energy_released_eV": {"HSE06": 2.57, "DD-r²SCAN": 2.65, "HISS": 2.61, "r²SCAN": 2.36}, "barrier_on_the_curves_eV": {"HSE06": "over 2.5", "DD-r²SCAN": "over 2.5", "HISS": "over 2.5", "r²SCAN": "over 2.5"}, "Marcus's_barrier_eV": {"HSE06": "over 2.5", "DD-r²SCAN": "over 2.5", "HISS": "over 2.5", "r²SCAN": "over 2.5"}, "emitted_light_eV": {"HSE06": 2.18, "DD-r²SCAN": 2.26, "HISS": 2.16, "r²SCAN": 2.02}, "its_width_at_0_K_eV": {"HSE06": 0.43, "DD-r²SCAN": 0.43, "HISS": 0.46, "r²SCAN": 0.4}, "absorbed_light_that_frees_the_carrier_eV": {"HSE06": 2.96, "DD-r²SCAN": 3.04, "HISS": 3.05}, "doubts_on_the_cross_section": "In HSE06 the capture releases over three times its relaxation energy, where one vibration gives far too little, and other routes usually take over. An attractive centre often captures much faster through its hydrogen-like states.", "direct_multiphonon_cross_section_at_300_K_cm²": {"HSE06": "under 1e-24", "DD-r²SCAN": "under 1e-24", "HISS": "under 1e-24", "r²SCAN": "under 1e-24"}, "in_HSE06": {"coupling_eV_per_u½Å": 0.0041, "coupling_taken_at": "Ga_Si–V_Si(-1)", "Sommerfeld_factor_at_300_K": 27.0}}, "agreement_between_methods": {"the_level_lies": {"in the gap's upper half": "HSE06, DD-r²SCAN, HISS and r²SCAN"}, "the_lower_barrier_on_the_curves_is": {"the electron's": "HSE06, DD-r²SCAN, HISS and r²SCAN"}, "the_electron's_capture_is": {"inverted": "HSE06, DD-r²SCAN and HISS", "not inverted": "r²SCAN"}, "the_hole's_capture_is": {"inverted": "HSE06, DD-r²SCAN, HISS and r²SCAN"}, "range_of_λ_among_the_hybrids_as_percent_of_its_mean": 14}, "atoms_in_HSE06": {"orbital_that_takes_the_carrier": "By Löwdin's projections at x = 0.5 and one k-point, which can make like atoms differ, it has 81% on V1 (mostly d), and 1% on the half of the atoms that is furthest from the defect.", "bonds_and_near_distances_that_change_most_Å_from_-1_to_-2": ["C1–V1 1.915 → 1.994", "C3–V1 1.976 → 2.038", "C2–V1 1.974 → 2.035", "C1–Ga1 2.025 → 1.975", "C4–V1 1.980 → 2.026", "Si1–C4 1.879 → 1.840"], "columns": "atom | place at x = 0, in Å from the defect's middle | move to x = 1, in Å | moments at x = 0 and 1, in μB | Bader charges likewise", "nearest_atoms": ["Ga1 | 0.00 -0.88 1.26 | 0.00 0.01 0.01 | 0.00 0.01 | 1.32 1.32", "V1 | 0.00 0.88 -1.26 | 0.00 0.02 -0.02 | 0.95 1.75 | 1.66 1.52", "C1 | 0.00 1.05 0.65 | 0.00 -0.03 0.06 | -0.01 0.01 | -2.30 -2.42", "C2 | 1.62 -0.05 -1.90 | 0.06 -0.02 -0.01 | 0.00 0.02 | -2.60 -2.71", "C3 | -1.62 -0.06 -1.90 | -0.06 -0.02 -0.01 | 0.00 0.02 | -2.60 -2.71", "C4 | 0.00 2.77 -1.88 | 0.00 0.06 -0.04 | 0.00 0.02 | -2.59 -2.71", "C5 | 1.63 -1.82 0.61 | 0.00 0.00 0.00 | 0.00 0.00 | -2.66 -2.67", "C6 | -1.63 -1.82 0.61 | 0.00 0.00 0.00 | 0.00 0.00 | -2.66 -2.66", "C7 | 0.00 -0.87 3.27 | 0.00 -0.01 0.02 | 0.00 0.00 | -2.64 -2.67", "Si1 | 0.00 2.68 -3.75 | 0.00 0.02 0.00 | 0.00 0.01 | 2.85 2.86"]}, "curves_in_HSE06": {"columns": "x | Q in u½Å | the cell's energy in eV above its own minimum, of Ga_Si–V_Si(-1) | of Ga_Si–V_Si(-2). Brackets mark a point that the curve leaves out, as one charge's electrons are changing their state there or before it, and a dash one that wasn't obtained.", "points": ["-2.76 | -1.83 | 2.609 | (3.897)", "-2.05 | -1.36 | 1.409 | 2.823", "-1.37 | -0.91 | 0.609 | 1.691", "-0.67 | -0.45 | 0.145 | 0.842", "0.00 | 0.00 | 0.000 | 0.297", "0.25 | 0.17 | 0.019 | 0.167", "0.50 | 0.33 | 0.077 | 0.074", "0.75 | 0.50 | 0.171 | 0.018", "1.00 | 0.66 | 0.301 | 0.000", "1.69 | 1.12 | 0.839 | 0.137", "2.44 | 1.62 | 1.711 | 0.594", "3.23 | 2.14 | 2.903 | 1.393", "4.07 | 2.70 | 4.467 | 2.592"]}, "host_crystal": {"primitive_cell_Å": ["3.0779 0.0000 0.0000", "-1.5390 2.6655 0.0000", "0.0000 0.0000 10.0772"], "supercell_matrix": [[0, 4, 0], [2, -1, -1], [-5, -2, 0]], "nearest_image_Å": 12.3, "means_over_directions_in_r²SCAN": {"optical_permittivity": 6.64, "static_permittivity": 10.0, "mean_longitudinal_optical_phonon_meV": 121}, "masses_of_one_band_and_valley_in_HSE06": {"electron": {"density_of_states": 0.35, "harmonic_mean": 0.34}, "hole": {"density_of_states": 1.6, "harmonic_mean": 0.68}}}, "notes_on_the_results": {"notes_with_values_in_HSE06_unless_they_name_another_method": ["In the search for starts this pair at -2 lay above its separated parts at every Fermi level, so there it isn't bound, and would last only while they can't move."]}, "run_times": ["HSE06 relaxation and search for lower electronic states in our DFT code, 3 runs (160 atoms): 28 to 30 s each on one H100.", "HSE06 in our DFT code: both charges' relaxations, the points of both curves, and the searches for lower electronic states (160 atoms): 231 s on one H100.", "HSE06 relaxation of the perfect supercell, and band edges in the primitive cell, in our DFT code (160 atoms): 12 s on one H200.", "HSE06 electron–phonon couplings with the band edges in our DFT code (160 atoms): 138 s on one H100.", "DD-r²SCAN in our DFT code: both charges' relaxations, the points of both curves, and the searches for lower electronic states (160 atoms): 249 s on one H100.", "DD-r²SCAN relaxation of the perfect supercell, and band edges in the primitive cell, in our DFT code (160 atoms): 15 s on one H100.", "HISS in our DFT code: both charges' relaxations, the points of both curves, and the searches for lower electronic states (160 atoms): 292 s on one H100.", "HISS relaxation of the perfect supercell, and band edges in the primitive cell, in our DFT code (160 atoms): 33 s on one H200.", "r²SCAN in our DFT code: both charges' relaxations, the points of both curves, and the searches for lower electronic states (160 atoms): 916 s on 32 vCPUs (Intel Xeon 6975P-C).", "r²SCAN relaxation of the perfect supercell, and band edges in the primitive cell, in our DFT code (160 atoms): 17 s on 32 vCPUs (AMD EPYC)."]}